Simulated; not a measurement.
{"formula": "Pd8InGe2", "space_group": "C2/m", "property": "orbital make-up of the electronic states", "method": {"name": "r²SCAN, with Löwdin's projections of the states", "program": "our DFT code", "known_error": "In our tests on 61 crystals, our DFT code and VASP agreed within 0.05 eV on a centre and 1 point on a share nine times in ten, but another choice of orbitals often changes a share by 10 to 60% of itself, and typically moves a centre by 0.1 eV, or by 0.3 for an early metal's d and 0.7 for a metal's p."}, "notes": ["Our DFT code projects the states on free atoms' orbitals, made orthogonal by Löwdin's method, and our own script averages over energy, so counts and shares are approximate.", "A shell's centre is the mean energy of the middle 80% of its filled states, over all its element's atoms, and its marks are the means around their 10% and 90% points. Its count includes its share of the bonds, so a formally empty shell has one too.", "Energies are from the Fermi level, and states are counted down to −12 eV, or −17 for In 5s, In 5p, Ge 4s and Ge 4p. A shell may have gaps between its marks, so its centre is a mean and needn't be a level. Weight in a distant band can pull a mark far out, and the centre too.", "Densities of states are of both spins, and are converged to about 5%, except beside narrow peaks and in dips. Those at the Fermi level are averaged over about 0.1 eV, so beside a steep edge they take in its tail.", "The rest of the states lies in shells that aren't named, such as most elements' outer s, or in no orbital, as between the atoms. Most metals' empty p shells aren't projected on, so their neighbours' counts and shares take in part of that weight.", "These states are calculated without spin–orbit coupling, which would split In 5p."], "structure": {"cell": {"a": 7.4, "b": 11.083, "c": 4.49, "beta": 107.2}, "sites": [["Pd", "4g", 0, 0.2396, 0], ["Pd", "4i", 0.3827, 0, 0.179], ["Pd", "8j", 0.1968, 0.1252, 0.5927], ["In", "2a", 0, 0, 0], ["Ge", "4h", 0, 0.3202, 0.5]], "relaxed_in": "r²SCAN", "starting_structure": "a calculated one from the Alexandria database"}, "values": {"filled_shells": {"Pd 4d": {"electrons_per_atom": 9.3, "centre_eV": -2.87, "lower_mark_eV": -4.8, "upper_mark_eV": -1.3}, "In 5s": {"electrons_per_atom": 1.2, "centre_eV": -6.18, "lower_mark_eV": -7.3, "upper_mark_eV": -1.4}, "In 5p": {"electrons_per_atom": 2.0, "centre_eV": -3.41, "lower_mark_eV": -5.5, "upper_mark_eV": -0.7}, "Ge 4s": {"electrons_per_atom": 1.4, "centre_eV": -9.6, "lower_mark_eV": -10.6, "upper_mark_eV": -2.8}, "Ge 4p": {"electrons_per_atom": 2.6, "centre_eV": -4.33, "lower_mark_eV": -5.9, "upper_mark_eV": -0.9}}, "states_at_the_fermi_level_per_eV_per_atom": 0.37, "mean_states_per_eV_per_atom_in_ranges_from_the_fermi_level": {"−1.5 to 0 eV": 0.82, "−0.3 to 0 eV": 0.36, "0 to 0.3 eV": 0.37, "0 to 1.5 eV": 0.31}, "shares_at_the_fermi_level_percent": {"Pd 4d": 48, "Ge 4p": 22, "In 5p": 10, "Ge 4s": 4, "In 5s": 2, "the rest": 15}, "states_at_the_fermi_level_per_eV_per_atom_of_its_element": {"Pd 4d": 0.24, "In 5s": 0.079, "In 5p": 0.4, "Ge 4s": 0.072, "Ge 4p": 0.44}}, "ground_state": {"method": "r²SCAN", "program": "our DFT code", "energy_above_hull_meV_per_atom": 68, "magnetic_order": "none"}, "notes_on_the_results": {"notes": ["Within 1.5 eV of the Fermi level the density of states, per eV and atom and averaged over about 0.1 eV, is highest (1.88) at the lower end of that range. Within 1.5 eV of the Fermi level it is lowest (0.25) at the upper end of that range.", "The remaining notes are on the crystal's structure and ground state.", "Another structure of this formula, one from Alexandria in space group Immm, lies 35 meV per atom below the crystal."]}, "run_times": {"this_property": ["Our DFT code, r²SCAN single point with density of states (11 atoms, 288 k-points, 1,815-point k-mesh for the density of states): 25 s on 16 vCPUs (AMD EPYC)."]}}